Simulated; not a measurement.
{"formula": "PbSnH2Cl8", "space_group": "C2/m", "property": "electric field gradients and quadrupole couplings", "method": {"name": "r²SCAN+rVV10", "program": "dft", "known_error": "In our tests on 74 crystals, 83 quadrupole couplings of various elements lay typically 10% from the measured ones, and within 25% four times in five, though small ones can be far off."}, "notes": ["The gradients are for atoms at rest. Vzz is the tensor's principal value of largest size. A coupling is the size of eQVzz/h, for the isotope's tabulated quadrupole moment Q (Stone, IAEA, INDC(NDS)-0833, 2021). A site's number counts its element's sites in the structure's order.", "Spin–orbit coupling is left out, which can move the gradients at and beside Pb and Sn. In our tests it moved some heavy elements' by next to nothing, and Bi's in Bi₂Se₃ by over half.", "We haven't compared a gradient at Pb with measurement, so the known error doesn't cover it.", "Our tests had no ²H.", "The remaining notes are on the crystal's structure and ground state.", "Without spin–orbit coupling, the gap in r²SCAN+rVV10 of a halide of Tl or Pb is typically about 10% too narrow."], "caution": "Some of these results are doubtful; see the notes after them.", "structure": {"cell": {"a": 10.275, "b": 7.369, "c": 7.973, "beta": 95.19}, "sites": [["Pb", "2a", 0, 0, 0], ["Sn", "2c", 0, 0, 0.5], ["H", "4i", 0.268, 0, 0.7879], ["Cl", "4i", 0.235, 0, 0.5299], ["Cl", "4i", 0.2885, 0, 0.9561], ["Cl", "8j", 0.0008, 0.2405, 0.7174]], "relaxed_in": "r²SCAN+rVV10", "starting_structure": "a calculated one from the Alexandria database"}, "values": {"sites": {"Pb": {"Vzz_1e21_V_per_m2": -19.4, "asymmetry": 0.88}, "Sn": {"Vzz_1e21_V_per_m2": -8.21, "asymmetry": 0.04}, "H": {"Vzz_1e21_V_per_m2": 1.63, "asymmetry": 0.06, "isotope": "2H", "quadrupole_coupling_size_MHz": 0.113, "highest_NQR_line_MHz": 0.086}, "Cl1": {"Vzz_1e21_V_per_m2": 19.0, "asymmetry": 0.51, "Vzz_axis": "at 77° to the line to its nearest atom, an H", "isotope": "35Cl", "quadrupole_coupling_size_MHz": 37.4, "highest_NQR_line_MHz": 19.5}, "Cl2": {"Vzz_1e21_V_per_m2": 24.0, "asymmetry": 0.35, "Vzz_axis": "towards a neighbouring H", "isotope": "35Cl", "quadrupole_coupling_size_MHz": 47.5, "highest_NQR_line_MHz": 24.2}, "Cl3": {"Vzz_1e21_V_per_m2": 14.0, "asymmetry": 0.68, "Vzz_axis": "towards a neighbouring Sn", "isotope": "35Cl", "quadrupole_coupling_size_MHz": 27.7, "highest_NQR_line_MHz": 14.9}}}, "ground_state": {"method": "r²SCAN+rVV10", "program": "dft", "energy_above_hull_meV_per_atom": 18, "magnetic_order": "none"}, "notes_on_the_results": {"notes": ["By Löwdin's projections, Cl1's p orbital along the axis of Vzz holds 1.58 electrons, and the two across it 1.91 each on average; Cl2's p orbital along the axis of Vzz holds 1.45 electrons, and the two across it 1.92 each on average; Cl3's p orbital along the axis of Vzz holds 1.64 electrons, and the two across it 1.89 each on average. These counts move charge from anions to cations, so they compare only between sites with like neighbours, and to about 0.03 electron. In our tests such counts followed large changes of a gradient, but not always those of about 10%.", "Where the asymmetry is near 1, Vzz's sign and axis say little.", "The remaining notes are on the crystal's structure and ground state.", "The crystal's relaxation began in space group P-1 with 12 atoms in the primitive cell, and ended within 0.03 Å of the higher symmetry of space group C2/m."]}, "run_times": {"this_property": ["r²SCAN+rVV10 single point with electric field gradients (12 atoms, 144 k-points): 16 s on 16 vCPUs (Intel Xeon).", "r²SCAN+rVV10 single point (12 atoms, 144 k-points): 19 s on 16 vCPUs (Intel Xeon).", "Together these used 9.3 vCPU-minutes."]}}